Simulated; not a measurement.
{"formula": "Rb2Li2USe4", "space_group": "C2/m", "property": "orbital make-up of the electronic states", "method": {"name": "r²SCAN+rVV10, with Löwdin's projections of the states", "program": "our DFT code", "known_error": "In our tests on 61 crystals, our DFT code and VASP agreed within 0.05 eV on a centre and 1 point on a share nine times in ten, but another choice of orbitals often changes a share by 10 to 60% of itself, and typically moves a centre by 0.1 eV, or by 0.3 for an early metal's d and 0.7 for a metal's p."}, "notes": ["Our DFT code projects the states on free atoms' orbitals, made orthogonal by Löwdin's method, and our own script averages over energy, so counts and shares are approximate.", "A shell's centre is the mean energy of the middle 80% of its filled states, over all its element's atoms, and its marks are the means around their 10% and 90% points. Its count includes its share of the bonds, so a formally empty shell has one too.", "Energies are from the valence-band top, and states are counted down to −12 eV, or −17 for Rb 4p, U 6d and Se 4p. A shell may have gaps between its marks, so its centre is a mean and needn't be a level. Weight in a distant band can pull a mark far out, and the centre too.", "In reality the 5f states of U are much changed by spin–orbit coupling and by correlation, which are left out, so their figures are only a rough guide.", "The shares of the highest filled and the lowest empty state are means over any states that are degenerate with them. Those within 0.3 eV can differ, since a flatter band nearby can outweigh that state.", "The rest of the states lies in shells that aren't named, such as most elements' outer s, or in no orbital, as between the atoms. Most metals' empty p shells aren't projected on, so their neighbours' counts and shares take in part of that weight.", "The d shell of U is wide enough to take in part of the neighbours' states, so its weight in the filled states can be too high.", "These states are calculated without spin–orbit coupling, which would split Rb 4p and Se 4p.", "The remaining notes are on the crystal's structure and ground state.", "A partly filled 5f shell has several states in r²SCAN, and a calculation can end in one that is up to 0.1 eV per atom above the lowest, with another gap and another ranking of the magnetic orders.", "The ground state's moments on uranium are the spins alone, without the orbital moments that spin–orbit coupling brings. The real moments on uranium, and their order, may be quite different, or they may vanish.", "r²SCAN puts the filled 5f levels of uranium too high and the empty ones too low, so the real gap may be much wider than r²SCAN's.", "With spin–orbit coupling a gap in r²SCAN+rVV10 is usually too narrow, so it needn't be nearer the real one than the gap without.", "r²SCAN+rVV10 can choose the wrong magnetic order, or give one to a crystal that really has none."], "values": {"filled_shells": {"Rb 4p": {"electrons_per_atom": 6.0, "centre_eV": -11.23, "lower_mark_eV": -11.6, "upper_mark_eV": -11.1}, "U 6d": {"electrons_per_atom": 2.4, "centre_eV": null, "lower_mark_eV": null, "upper_mark_eV": -2.0}, "U 5f": {"electrons_per_atom": 2.9, "centre_eV": -0.62, "lower_mark_eV": -2.0, "upper_mark_eV": 0.0}, "Se 4p": {"electrons_per_atom": 4.9, "centre_eV": -2.14, "lower_mark_eV": -3.2, "upper_mark_eV": -1.3}}, "shares_within_0.3_eV_of_the_valence_band_top_percent": {"U 5f": 88, "Se 4p": 10, "U 6d": 1, "the rest": 1}, "shares_within_0.3_eV_of_the_conduction_band_bottom_percent": {"U 5f": 82, "Se 4p": 13, "U 6d": 1, "the rest": 4}, "shares_of_the_highest_filled_state_percent": {"U 5f": 85, "Se 4p": 14, "the rest": 1}, "shares_of_the_lowest_empty_state_percent": {"U 5f": 82, "Se 4p": 12, "U 6d": 1, "the rest": 5}}, "structure": {"cell": {"a": 15.434, "b": 4.281, "c": 7.899, "beta": 109.72}, "sites": [["Rb", "4i", 0.137, 0, 0.5631], ["Li", "4i", 0.3184, 0, 0.0125], ["U", "2a", 0, 0, 0], ["Se", "4i", 0.1935, 0, 0.166], ["Se", "4i", 0.4835, 0, 0.2308]], "relaxed_in": "r²SCAN+rVV10", "starting_structure": "a calculated one from the Alexandria database"}, "ground_state": {"method": "r²SCAN+rVV10", "program": "our DFT code", "energy_above_hull_meV_per_atom": 0, "magnetic_order": "antiferromagnetic"}, "notes_on_the_results": {"notes": ["Part of U 6d lies far down, among the s bands, which pull its lower mark down to −12.4 eV, and can pull its centre too, which comes out at −3.97 eV, so neither is given as a value.", "The highest energy at which Rb 4p holds most of the states is −10.94 eV, and the next band begins 7.10 eV above that."]}, "run_times": {"this_property": ["Our DFT code, r²SCAN+rVV10 single point with density of states (18 atoms, 4×4×4 k-mesh, 8×8×8 k-mesh for the density of states, spin-polarised): 8.3 min on 16 vCPUs (AMD EPYC)."]}}